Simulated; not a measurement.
{"formula": "KMg(NH)(NH2)", "space_group": "Pnma", "property": "effective masses", "method": {"name": "r²SCAN without spin–orbit coupling or phonons, as the bare bands' conductivity masses, averaged over each edge's carriers at 300 K", "program": "The DFT code and BoltzTraP2 26.3.1", "known_error": "In our tests against HSE06 with spin–orbit coupling, r²SCAN's mean masses were 8% off for the electrons of 12 semiconductors and 13% off for the holes of nine, which were mostly too light."}, "notes": ["A carrier's mass is the harmonic mean over directions.", "The distance to the next band is the least at one k-point, among the states within 0.1 eV of the edge.", "Values are capped at 50 mₑ. A heavier mass is only rough, and the interpolation's noise can make it far too light.", "The remaining notes are on the crystal's structure and ground state.", "The gap in r²SCAN is typically 20 to 30% too narrow, by our tests."], "values": {"electron_mass_mₑ": 0.43, "electron_masses_by_direction_mₑ": {"along c": 0.41, "along b": 0.44, "along a": 0.45}, "electron_density_of_states_mass_mₑ": 0.43, "effective_density_of_conduction_states_at_300_K_per_cm3": 7e+18, "conduction_bottom_at": "Γ", "distance_to_the_next_conduction_band_eV": 1.18, "hole_mass_mₑ": 1.9, "hole_masses_by_direction_mₑ": {"along b": 0.65, "along c": 48, "along a": "over 50"}, "hole_density_of_states_mass_mₑ": 5.8, "effective_density_of_valence_states_at_300_K_per_cm3": 3.5e+20, "valence_top_at": "Γ", "distance_to_the_next_valence_band_eV": 0.0}, "structure": {"cell": {"a": 9.433, "b": 3.649, "c": 9.788}, "sites": [["K", "4c", 0.2372, 0.25, 0.1713], ["Mg", "4c", 0.4617, 0.25, 0.896], ["N", "4c", 0.0068, 0.25, 0.8106], ["N", "4c", 0.1245, 0.25, 0.4586], ["H", "4c", 0.2328, 0.25, 0.4602], ["H", "8d", 0.0428, 0.0328, 0.8657]], "relaxed_in": "r²SCAN", "starting_structure": "a measured one, of the deuterated compound, from the Crystallography Open Database"}, "ground_state": {"method": "r²SCAN", "program": "dft", "energy_above_hull_meV_per_atom": 0, "magnetic_order": "none"}, "notes_on_the_results": {"notes": ["Holes, whose edge lies at Γ: 0.65 mₑ along b, 48.1 along c and 53 along a, with a harmonic mean of 1.90. Their density-of-states mass, with all bands and valleys, is 5.77 mₑ. At the edge's own wavevector, the next band lies 0.05 eV lower. Among the states within 0.1 eV of the edge, that vertical distance falls to zero."]}, "run_times": {"this_property": ["r²SCAN single point with band energies, 6 runs (28 atoms, 32 k-points): from 7 s (bands at 36 k-points) to 21 s (bands at 320 k-points) on 16 vCPUs (AMD EPYC), summing to 74 s.", "BoltzTraP2, band interpolation and Boltzmann transport (28 atoms, 5 bands, 363 irreducible k-points): 13 s on 4 vCPUs (AMD EPYC).", "Together these used 21 vCPU-minutes."]}}